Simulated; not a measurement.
{"formula": "MgGeTe2", "space_group": "R-3m", "property": "band gap", "method": {"name": "HSE06, without phonons or spin–orbit coupling, but for the values that name the coupling", "program": "dft", "known_error": "In our tests on 27 semiconductors to which it gave under 1 eV, HSE06 missed the measured gap by 0.2 eV on average."}, "notes": ["HSE06's band edges were sought on its k-mesh, at points where the ground state's bands lie at or near their edges, and where its own levels pointed to a narrower gap. So a place that symmetry doesn't fix is usually taken from those bands, and is only rough.", "The change that spin–orbit coupling makes to the gap is from HSE06 made self-consistent with it.", "In our tests on 16 gaps under 4 eV, HSE06 with the coupling was 0.2 eV narrower than measured on average, and it can be 1 eV narrower in an ionic crystal.", "Coordinates of k are in the reciprocal axes of the conventional cell."], "structure": {"cell": {"a": 4.226, "c": 20.531}, "sites": [["Mg", "3a", 0, 0, 0], ["Ge", "3b", 0, 0, 0.5], ["Te", "6c", 0, 0, 0.2508]], "relaxed_in": "r²SCAN+rVV10", "starting_structure": "a calculated one from the Alexandria database"}, "values": {"band_gap_eV": 0.63, "gap_type": "indirect", "valence_top_at": "near k = (0.03, 0.02, 1.5)", "conduction_bottom_at": "zone-boundary point k = (0.5, 0, 0.5)", "least_direct_gap_eV": 1.74, "least_direct_gap_at": "zone-boundary point k = (0, 0, 1.5)", "band_gap_with_spin_orbit_eV": 0.55, "least_direct_gap_with_spin_orbit_eV": 1.64}, "ground_state": {"method": "r²SCAN+rVV10", "program": "dft", "energy_above_hull_meV_per_atom": 80, "band_gap_eV": 0.43, "band_gap_with_spin_orbit_eV": 0.36, "magnetic_order": "none"}, "run_times": {"this_property": ["HSE06 single point with band energies, 2 runs (4 atoms): 7 s (32 k-points, bands at 1 k-point) and 20 s (196 k-points, bands at 7 k-points) on 16 vCPUs (AMD EPYC).", "HSE06+SOC single point with band energies (4 atoms, 32 k-points, bands at 1 k-point): 26 s on 16 vCPUs (AMD EPYC).", "Together these used 14 vCPU-minutes."]}}